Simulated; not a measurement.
{"formula": "BaCu", "space_group": "P6_3/mmc", "property": "electron–phonon coupling and superconductivity", "method": {"name": "Harmonic phonons and their coupling to the electrons by linear response in r²SCAN, without spin–orbit coupling, and then the isotropic Eliashberg equations, with an assumed μ* of 0.13, the conventional value (arXiv:cond-mat/9604124), which we take at the phonons' root mean square energy", "program": "dft", "known_error": "In our tests on 39 superconductors it gave 0.3 to 5.5 times the measured transition temperature, and typically 1.3 times, on 20 its λ was typically 1.5 times the value inferred from experiment, and a few metals that hardly superconduct, or don't, got transitions of up to 12 K."}, "notes": ["The mesh of phonons stands for a supercell 13 Å wide. The electrons' smearing of 0.4 eV, with which the phonons were calculated, can hide a weak charge-density wave. For the sums over the Fermi surface, the phonons and their coupling were interpolated onto a much denser mesh.", "A transition temperature of zero means that none was found down to 0.1 K."], "caution": "Some of these results are doubtful; see the notes after them.", "structure": {"cell": {"a": 4.425, "c": 16.418}, "sites": [["Ba", "4f", "1/3", "2/3", 0.6247], ["Cu", "2b", 0, 0, 0.25], ["Cu", "2c", "1/3", "2/3", 0.25]], "relaxed_in": "r²SCAN+rVV10", "starting_structure": "a calculated one from the Materials Project"}, "values": {"electron_phonon_coupling_lambda": 0.18, "lambda_by_the_element_that_moves": {"Ba": 0.1, "Cu": 0.08}, "three_lowest_branches_share_of_lambda_percent": 17, "most_strongly_coupled_share_of_the_zone_that_gives_half_of_lambda_percent": 41, "superconducting_temperature_K": 0.0, "superconducting_temperature_at_other_mu_star_K": {"0.10": 0, "0.16": 0}, "superconducting_temperature_anisotropic_K": 0.0, "sommerfeld_coefficient_with_phonon_enhancement_mJ_per_K2_per_mol_of_formula_units": 2.4, "states_of_both_spins_at_fermi_level_per_eV_per_atom": 0.43, "plasma_energy_eV": 2.7, "root_mean_square_fermi_speed_1e6_m_per_s": 0.48, "coupling_weighted_logarithmic_mean_phonon_energy_meV": 8.5, "coupling_weighted_root_mean_square_phonon_energy_meV": 10, "lambda_times_mean_square_phonon_energy_meV2": 20, "phonon_energy_below_which_half_of_lambda_lies_meV": 8.3, "highest_phonon_energy_meV": 17}, "ground_state": {"method": "r²SCAN+rVV10", "program": "dft", "energy_above_hull_meV_per_atom": 0, "magnetic_order": "none"}, "notes_on_the_results": {"notes": ["The values aren't for the structure given, but for the one to which it relaxes again in r²SCAN without dispersion forces, where its volume is 3.0% larger.", "The density of states is averaged over much less than 0.1 eV, and a mean over that range differs from it.", "With an eighth of the points on the mesh for the Fermi surface, λ comes out within 1%. The full mesh's density of states is within 3% of the converged one. The phonons' own mesh wasn't refined. The phonons were calculated directly at none of the wavevectors that would double the primitive cell, so an instability there could be missed.", "The remaining notes are on the crystal's structure and ground state.", "Learned potentials relaxed some other structures of this formula and put them higher, and DFT didn't calculate them, so one may still be lower."]}, "run_times": {"this_property": ["r²SCAN single point (8 atoms, 50 k-points): 8 s on 4 vCPUs (Intel Xeon 6975P-C).", "r²SCAN relaxation, 2 runs (8 atoms, 4 steps): 19 s (243 k-points) and 24 s (363 k-points) on 4 vCPUs.", "r²SCAN DFPT electron–phonon coupling with its ground state, Boltzmann resistivity and Eliashberg equations (8 atoms, 72 k-points, 9-point q-mesh, 1,944-point fine k- and q-mesh): 35 min on 32 vCPUs (AMD EPYC).", "Together these used 19 vCPU-hours."]}}